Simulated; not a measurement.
{"material": "amorphous SiO₂/largely crystalline HfO₂ with an oxide layer of 75% B and 25% Lu", "family": "dipole layers between amorphous silica and largely crystalline hafnia", "design": {"dopant": "Lu", "codopant": "B", "share": 75}, "added_cations_1e14_per_cm2": {"B": 5.44, "Lu": 1.81}, "method": "Learned potentials made this structure. NEP89 quenched the two films, and PET-MAD relaxed them, and then, with every mass set to 25 u, melted the middle of the stack at 5000 K, held it at 3200 K for 4.5 ps, cooled it to 1400 K in 9 ps and then to 100 K, and relaxed it. r²SCAN at 500 eV (PAW, Γ point, dipole correction) then relaxed it for up to 12 steps, towards 0.12 eV/Å. Atoms tagged 0 stayed where the potentials put them, and those tagged 2 moved as one body. The undoped stacks' and crystalline oxides' values were calculated beforehand in the DFT code, with the same PAW files. A threshold shift is the vacuum step of a blank, which is the same stack with a layer of HfO₂, less this stack's.", "check_against_measurements": "This method missed its check: for six elements, differences between mean shifts were 0.32 V off, where 0.25 was allowed and predicting no change gives 0.44. That supports a large change's direction, and not its size. The other quantities are unchecked. No measured shift was compared for B. No measured shift was compared for Lu.", "limits": "There is no silicon channel, gate metal or fixed charge, and the layer was put at the interface by hand. The potentials have no explicit long-range electrostatics. PET-MAD's energies favour large dipoles more than r²SCAN's do, so it probably exaggerates differences between layers. The slab's free faces can set its gap. The melt's height is fixed by an assumed volume for each oxide, which the added thickness mostly repeats.", "note": "This is one small glass. Its step scatters from glass to glass by 0.6 to 1.2 V, depending on the layer, so only the mean of many is a prediction. A state's shares are as the DFT code divides it among the atoms, and another division would give other shares.", "zero_of_the_shifts": "The blank only adds HfO₂ to HfO₂, which should shift nothing, yet its vacuum step lies 0.26 ± 0.05 V from that of the stack with no layer, for an unknown cause. So the zero of these shifts is unsure by about that much, and those from the blank were mostly more negative than the measured ones. This layer's mean shift is negative from the blank and positive from the stack with no layer, so the calculation doesn't show which way it moves a threshold.", "threshold_shift_of_all_cells_V": {"mean": -0.133, "standard_error": 0.079, "cells": 128, "mean_from_the_stack_with_no_layer": 0.132}, "r2SCAN": {"vacuum_step_hafnia_less_silica_eV": -1.567, "slab_gap_eV": 4.369, "highest_filled_state_shares": {"O": 0.95, "Si": 0.0, "Hf": 0.05, "Lu": 0.0, "B": 0.0}, "lowest_empty_state_shares": {"O": 0.43, "Si": 0.0, "Hf": 0.57, "Lu": 0.0, "B": 0.0}, "threshold_shift_V": -0.819, "largest_force_left_eV_per_angstrom": 0.073, "dopants": {"B": {"effective_coordination_number": 2.98, "oxygen_bond_angstrom": 1.37, "share_of_its_oxygens_on_Si": 0.53, "share_of_its_oxygens_on_Hf": 0.35}, "Lu": {"effective_coordination_number": 5.46, "oxygen_bond_angstrom": 2.211, "share_of_its_oxygens_on_Si": 0.18, "share_of_its_oxygens_on_Hf": 0.82}}, "Si_O_Si_bridges": 41, "oxygens_on_one_Si": 14, "O_O_bonds": 0}, "structure_from_the_learned_potentials": {"cell_angstrom": [10.5, 10.5, 29.0], "elements": "O Si Si Si O O O Si O O O Si Si O Si O Si Si Si O Si O O Si O O O Si Si O O O O O Si O O Si O O Si O O O O Si O O Si O O O O Si O Si O O O Si Si O O Si O O O O O O O O Hf O O Hf O O O O Hf O O Hf Hf O Hf O O O Hf O Hf O O O O O Hf O Hf O O O Hf O O Hf O O Hf Hf O O Hf O O O O Hf Hf O O O O Hf O Hf O O Hf O O O Hf O O O Hf O Hf O O Hf Lu Lu B O B B O O B O O O O O O B O O B O", "tags": "11100011111001000110111001011001110001011000001100101011000001110010000121212211121221122211111221212111221211112122221122111122221211222222112111111111111111111111", "positions_angstrom": [[6.006, 1.291, 13.242], [3.635, 4.059, 11.647], [6.371, 7.406, 9.337], [1.159, 3.825, 6.147], [6.919, 7.622, 6.163], [6.469, 1.469, 6.384], [10.082, 3.92, 10.002], [9.526, 2.521, 10.733], [9.817, 0.253, 15.445], [7.839, 10.102, 11.191], [3.709, 9.936, 11.478], [8.874, 3.632, 6.472], [10.361, 4.846, 8.648], [5.46, 7.416, 15.392], [3.841, 4.795, 5.951], [1.033, 4.197, 7.734], [7.846, 0.888, 7.062], [7.31, 0.815, 10.203], [4.624, 9.881, 10.135], [4.77, 3.497, 5.552], [7.854, 4.98, 13.933], [9.91, 1.151, 9.952], [2.06, 7.976, 12.294], [8.081, 8.376, 7.047], [1.217, 0.791, 8.384], [6.951, 3.625, 14.204], [1.856, 8.238, 7.565], [5.524, 8.334, 14.028], [0.439, 0.009, 9.529], [8.982, 2.022, 6.766], [10.392, 9.069, 9.016], [4.864, 3.641, 12.655], [5.417, 8.46, 10.107], [5.286, 9.888, 14.465], [2.26, 1.358, 7.281], [3.602, 4.779, 7.55], [3.718, 9.927, 8.774], [8.158, 8.987, 12.32], [2.317, 4.683, 5.358], [7.876, 2.274, 10.74], [5.609, 2.771, 13.765], [7.567, 8.204, 8.606], [1.594, 2.268, 6.132], [10.159, 4.002, 5.521], [4.715, 6.122, 5.629], [6.066, 3.047, 6.435], [3.219, 5.59, 11.973], [5.679, 0.625, 10.195], [0.318, 7.854, 8.04], [0.245, 6.421, 8.814], [1.279, 10.118, 10.824], [8.157, 9.908, 6.505], [1.671, 10.407, 13.303], [4.162, 3.597, 8.492], [10.168, 2.373, 12.197], [3.054, 6.863, 12.98], [7.372, 3.883, 5.911], [3.384, 2.216, 8.093], [7.768, 0.681, 8.647], [3.17, 9.232, 7.398], [5.41, 7.195, 6.639], [4.047, 3.927, 10.075], [6.967, 6.374, 10.428], [2.201, 9.565, 12.004], [5.585, 6.609, 8.154], [2.811, 0.039, 6.505], [2.464, 3.03, 12.038], [9.612, 7.793, 6.919], [8.996, 4.578, 7.795], [4.389, 8.449, 6.707], [5.712, 3.369, 8.007], [4.479, 7.66, 13.025], [4.264, 0.103, 23.213], [3.337, 10.437, 17.051], [5.736, 0.104, 21.828], [2.971, 9.268, 18.646], [2.971, 8.86, 23.585], [8.256, 7.102, 21.634], [6.464, 1.898, 20.04], [7.36, 8.997, 19.978], [1.342, 2.025, 13.265], [8.26, 3.603, 21.635], [1.506, 8.624, 19.912], [4.264, 3.603, 23.216], [6.848, 5.356, 22.119], [4.282, 4.984, 19.287], [3.425, 1.98, 16.641], [5.731, 7.104, 21.826], [0.165, 1.853, 23.636], [0.164, 8.854, 23.638], [6.751, 2.951, 16.612], [1.606, 5.271, 20.016], [8.666, 3.932, 19.531], [2.631, 1.555, 14.866], [0.446, 2.942, 14.779], [3.011, 0.104, 21.627], [5.412, 8.852, 23.641], [9.141, 1.876, 19.474], [9.516, 3.603, 23.216], [2.795, 3.891, 16.75], [1.598, 5.358, 22.114], [1.377, 5.867, 17.526], [7.521, 1.266, 17.465], [1.219, 1.448, 17.109], [1.601, 1.855, 22.112], [0.48, 7.107, 21.823], [6.884, 8.448, 13.171], [6.851, 1.853, 22.121], [7.518, 0.246, 14.743], [9.573, 7.908, 18.348], [7.964, 7.13, 19.468], [0.769, 6.858, 19.096], [5.736, 3.604, 21.829], [7.521, 4.062, 17.979], [1.6, 8.856, 22.111], [0.485, 0.105, 21.822], [0.162, 5.355, 23.638], [5.409, 5.355, 23.642], [9.504, 10.238, 18.196], [4.669, 3.137, 19.685], [9.514, 7.104, 23.215], [8.262, 0.097, 21.635], [7.044, 5.364, 20.122], [2.879, 2.442, 19.132], [5.069, 2.489, 15.288], [7.747, 0.456, 19.361], [3.009, 3.606, 21.631], [9.519, 0.101, 23.215], [8.222, 5.356, 23.589], [8.225, 1.856, 23.59], [9.773, 1.674, 17.33], [2.969, 5.36, 23.585], [0.921, 8.982, 17.361], [3.402, 7.41, 18.051], [6.849, 8.854, 22.119], [3.004, 7.113, 21.629], [0.483, 3.606, 21.823], [2.972, 1.857, 23.584], [4.261, 7.106, 23.214], [5.412, 1.853, 23.641], [4.794, 6.952, 19.514], [10.3, 3.531, 18.185], [8.222, 8.853, 23.592], [1.684, 3.992, 18.421], [3.309, 5.938, 16.346], [1.51, 10.325, 15.641], [7.793, 6.507, 11.505], [8.859, 2.882, 15.878], [9.729, 3.467, 14.964], [6.089, 6.178, 15.584], [5.119, 2.564, 17.807], [8.65, 7.59, 11.644], [6.278, 0.289, 14.147], [4.474, 8.929, 19.789], [7.727, 5.501, 12.427], [5.428, 5.171, 16.165], [2.642, 6.467, 14.47], [6.329, 7.122, 18.373], [9.366, 4.576, 14.253], [8.848, 10.387, 14.551], [9.566, 5.76, 19.555], [9.175, 9.628, 13.432], [10.169, 9.092, 17.926], [7.343, 6.064, 15.014]]}, "structure_after_r2SCAN": {"cell_angstrom": [10.5, 10.5, 29.0], "elements": "O Si Si Si O O O Si O O O Si Si O Si O Si Si Si O Si O O Si O O O Si Si O O O O O Si O O Si O O Si O O O O Si O O Si O O O O Si O Si O O O Si Si O O Si O O O O O O O O Hf O O Hf O O O O Hf O O Hf Hf O Hf O O O Hf O Hf O O O O O Hf O Hf O O O Hf O O Hf O O Hf Hf O O Hf O O O O Hf Hf O O O O Hf O Hf O O Hf O O O Hf O O O Hf O Hf O O Hf Lu Lu B O B B O O B O O O O O O B O O B O", "tags": "11100011111001000110111001011001110001011000001100101011000001110010000121212211121221122211111221212111221211112122221122111122221211222222112111111111111111111111", "positions_angstrom": [[6.233, 1.504, 13.069], [3.753, 4.237, 11.606], [6.351, 7.44, 9.322], [1.159, 3.825, 6.147], [6.919, 7.622, 6.163], [6.469, 1.469, 6.384], [10.11, 3.937, 10.002], [9.557, 2.549, 10.736], [10.118, 0.514, 15.154], [7.855, 10.183, 11.182], [3.765, 10.094, 11.436], [8.874, 3.632, 6.472], [10.361, 4.846, 8.648], [5.648, 7.588, 15.304], [3.841, 4.795, 5.951], [1.033, 4.197, 7.734], [7.846, 0.888, 7.062], [7.328, 0.88, 10.19], [4.661, 9.95, 10.099], [4.77, 3.497, 5.552], [8.072, 5.186, 13.815], [9.919, 1.162, 9.972], [2.19, 8.104, 12.26], [8.081, 8.376, 7.047], [1.217, 0.791, 8.384], [7.157, 3.833, 14.074], [1.856, 8.238, 7.565], [5.748, 8.504, 13.935], [0.433, 0.015, 9.521], [8.982, 2.022, 6.766], [10.392, 9.069, 9.016], [5.019, 3.831, 12.557], [5.431, 8.517, 10.093], [5.589, 10.08, 14.299], [2.26, 1.358, 7.281], [3.602, 4.779, 7.55], [3.718, 9.927, 8.774], [8.335, 9.049, 12.219], [2.317, 4.683, 5.358], [7.907, 2.335, 10.715], [5.822, 2.963, 13.617], [7.567, 8.204, 8.606], [1.594, 2.268, 6.132], [10.159, 4.002, 5.521], [4.715, 6.122, 5.629], [6.066, 3.047, 6.435], [3.43, 5.798, 11.871], [5.703, 0.697, 10.15], [0.318, 7.854, 8.04], [0.245, 6.421, 8.814], [1.302, 10.138, 10.792], [8.157, 9.908, 6.505], [1.806, 10.564, 13.236], [4.162, 3.597, 8.492], [10.226, 2.432, 12.194], [3.254, 7.047, 12.897], [7.372, 3.883, 5.911], [3.384, 2.216, 8.093], [7.768, 0.681, 8.647], [3.17, 9.232, 7.398], [5.41, 7.195, 6.639], [4.091, 3.99, 10.045], [6.971, 6.432, 10.41], [2.279, 9.69, 11.958], [5.585, 6.609, 8.154], [2.811, 0.039, 6.505], [2.538, 3.282, 12.032], [9.612, 7.793, 6.919], [8.996, 4.578, 7.795], [4.389, 8.449, 6.707], [5.712, 3.369, 8.007], [4.654, 7.89, 12.949], [4.546, 0.416, 22.963], [3.61, 10.676, 16.87], [6.019, 0.417, 21.578], [3.232, 9.613, 18.525], [3.254, 9.174, 23.336], [8.539, 7.415, 21.384], [6.74, 2.209, 19.805], [7.628, 9.288, 19.736], [1.46, 2.209, 13.216], [8.542, 3.916, 21.385], [1.727, 8.965, 19.708], [4.546, 3.917, 22.966], [7.131, 5.669, 21.87], [4.517, 5.275, 19.026], [3.657, 2.218, 16.465], [6.014, 7.418, 21.576], [0.447, 2.166, 23.386], [0.447, 9.168, 23.389], [6.964, 3.245, 16.422], [1.872, 5.615, 19.776], [8.933, 4.228, 19.29], [2.84, 1.767, 14.704], [0.707, 3.257, 14.706], [3.293, 0.418, 21.378], [5.694, 9.165, 23.391], [9.397, 2.153, 19.218], [9.798, 3.916, 22.966], [3.046, 4.127, 16.578], [1.88, 5.671, 21.864], [1.609, 6.116, 17.281], [7.742, 1.532, 17.232], [1.472, 1.662, 16.946], [1.884, 2.168, 21.863], [0.762, 7.42, 21.573], [7.142, 8.454, 13.147], [7.134, 2.167, 21.871], [7.825, 0.456, 14.464], [9.79, 8.186, 18.103], [8.206, 7.418, 19.215], [1.038, 7.181, 18.811], [6.018, 3.918, 21.579], [7.79, 4.351, 17.751], [1.883, 9.169, 21.862], [0.768, 0.418, 21.573], [0.445, 5.668, 23.389], [5.692, 5.668, 23.392], [9.731, 10.515, 17.925], [4.926, 3.443, 19.477], [9.796, 7.417, 22.966], [8.544, 0.411, 21.386], [7.308, 5.649, 19.883], [3.118, 2.723, 18.969], [5.284, 2.665, 15.126], [7.989, 0.744, 19.104], [3.291, 3.919, 21.382], [9.801, 0.414, 22.965], [8.505, 5.669, 23.34], [8.507, 2.169, 23.341], [10.036, 1.957, 17.112], [3.251, 5.673, 23.335], [1.156, 9.208, 17.174], [3.557, 7.714, 17.948], [7.132, 9.167, 21.869], [3.287, 7.426, 21.38], [0.766, 3.919, 21.574], [3.255, 2.17, 23.335], [4.543, 7.419, 22.964], [5.695, 2.167, 23.392], [5.005, 7.257, 19.353], [10.564, 3.804, 17.964], [8.505, 9.166, 23.342], [1.932, 4.277, 18.237], [3.59, 6.181, 16.252], [1.776, 10.51, 15.493], [7.906, 6.613, 11.378], [9.08, 3.156, 15.698], [9.972, 3.761, 14.833], [6.319, 6.362, 15.473], [5.349, 2.829, 17.626], [8.769, 7.695, 11.434], [6.561, 0.492, 13.943], [4.756, 9.243, 19.608], [7.936, 5.621, 12.301], [5.683, 5.333, 16.042], [2.873, 6.636, 14.386], [6.519, 7.416, 18.186], [9.604, 4.852, 14.108], [9.145, 10.571, 14.298], [9.831, 6.055, 19.295], [9.432, 9.693, 13.254], [10.39, 9.363, 17.695], [7.566, 6.267, 14.898]]}, "run_times": ["melt and quench of 2 cells with the learned potential PET-MAD, 64 runs (164 atoms): 1,990 to 3,538 s each on 4 vCPUs (AMD EPYC, Intel Xeon).", "r²SCAN relaxation, 128 runs (164 atoms): 103 to 1,039 s each on 16 vCPUs (AMD EPYC, Intel Xeon).", "HSE06 single point, 4 runs (164 atoms): 439 to 869 s each on 16 vCPUs (AMD EPYC, Intel Xeon)."]}